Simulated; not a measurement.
{"formula": "Am2Ti2O5S2", "space_group": "I4/mmm", "property": "plasma frequency and Fermi velocity", "method": {"name": "r²SCAN", "program": "The DFT code and BoltzTraP2 26.3.1", "known_error": "In our tests on 28 metals, its plasma frequencies missed the measured ones by 13% in the median and were mostly too high, most of all in the magnets Fe and FeSn, at 1.7 and 2.6 times the measured."}, "notes": ["BoltzTraP2 interpolated the bands from 16909 irreducible k-points. The sums over the Fermi surface are at 300 K, without spin–orbit coupling. The plasma frequency is Drude's, unscreened. All electrons are taken to have one mean free path λ, which isn't calculated. Correlations that make electrons heavier are left out.", "In reality an actinide's 5f bands are much changed by spin–orbit coupling and by correlation, which are left out, so these figures are only a rough guide wherever those bands reach the Fermi level.", "These are the figures of the magnetic order that is given, and can change much with that order.", "The remaining notes are on the crystal's structure and ground state.", "Nearly all the compounds of Am from which the hull is built are copies of like elements' compounds, so a missing competing phase is likelier than usual.", "A partly filled 5f shell has several states in r²SCAN, and a calculation can end in one that is up to 0.1 eV per atom above the lowest, with another gap and another ranking of the magnetic orders. In our tests against measurement, r²SCAN bound trivalent americium too weakly, by about 0.8 eV for each Am atom, and tetravalent by 0.4. So it can make americium divalent where it really isn't.", "The ground state's moments on americium are the spins alone, without the orbital moments that spin–orbit coupling brings. In trivalent americium, the usual kind, the orbital moment cancels the spin, so americium may really have no moment.", "r²SCAN puts the filled 5f levels of americium too high and the empty ones too low, which can close a gap, and then makes its magnetic order unreliable.", "Without a U, r²SCAN can turn an insulating oxide or halide with moments into a metal.", "r²SCAN can give a metal moments that are too large, or that the real one lacks, and can choose the wrong order."], "caution": "Some of these results are doubtful; see the notes after them.", "values": {"plasma_frequency_eV": 0.81, "rms_fermi_velocity_1e5_m_per_s": 2.7, "resistivity_times_mean_free_path_1e-16_ohm_m2": 211, "lowest_plasma_frequency_eV": 0.03, "highest_plasma_frequency_eV": 0.99, "resistivity_times_mean_free_path_along_best_axis_1e-16_ohm_m2": 141, "resistivity_times_mean_free_path_along_worst_axis_1e-16_ohm_m2": null, "spin_polarisation_of_current_percent": 100}, "structure": {"cell": {"a": 3.826, "c": 23.062}, "sites": [["Am", "4e", 0, 0, 0.3343], ["Ti", "4e", 0, 0, 0.0779], ["O", "2a", 0, 0, 0], ["O", "8g", 0, 0.5, 0.097], ["S", "4e", 0, 0, 0.2037]], "relaxed_in": "r²SCAN", "starting_structure": "a calculated one, made by putting other elements into a structure from the Materials Project or the Crystallography Open Database, with its cell estimated from like compounds, by learned potentials and a fit to DFT's volumes"}, "ground_state": {"method": "r²SCAN", "program": "dft", "energy_above_hull_meV_per_atom": 0, "magnetic_order": "ferromagnetic", "kind_of_order_is_decided_in_this_method": false}, "notes_on_the_results": {"notes": ["The plasma frequency is 0.99 eV in the ab plane and 0.03 along c, with a root mean square of 0.81.", "The resistivity times λ is 141 × 10⁻¹⁶ Ω m² in the ab plane and 72000 along c, with a harmonic mean of 211. A product of over 999 isn't given as a value, since it is only rough, and the k-mesh's noise can make it far too low.", "The mean plasma frequency is 0.81 eV for the majority spin and 0.00 eV for the minority spin, which add in squares. In these sums the two spins have 0.05 and 0.00 states per eV and atom. With one relaxation time, the current's spin polarisation is 100%, in favour of the majority spin.", "A plasma frequency under 0.2 eV may be mostly the k-mesh's noise.", "In this method it has few carriers, whose number rests on a slight overlap of the bands, so these figures are only rough.", "The remaining notes are on the crystal's structure and ground state.", "The magnetic order is undecided, since the lowest states are too close to rank with confidence.", "Spin–orbit coupling takes the ground state's density of states at the Fermi level from 0.06 to 0.08 per eV per atom."]}, "run_times": {"this_property": ["r²SCAN single point with band energies, 51 runs (11 atoms, 784 k-points, spin-polarised): from 37 s to 2.5 min (both of those: bands at 650 k-points) on 16 vCPUs, summing to 80 min.", "BoltzTraP2, band interpolation and Boltzmann transport, 5 runs (11 atoms, 11 bands): from 3 s (65 irreducible k-points) to 31 s (2,044 irreducible k-points) on 4 vCPUs (Intel Xeon), summing to 48 s.", "BoltzTraP2, band interpolation and Boltzmann transport, 2 runs (11 atoms, 11 bands): 3.0 min (5,928 irreducible k-points) and 27 min (16,909 irreducible k-points) on 32 vCPUs (Intel Xeon).", "Together these used 37 vCPU-hours."]}}